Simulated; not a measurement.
{"formula": "CaZn2Br6·6H2O", "space_group": "C2/m", "property": "electric field gradients and quadrupole couplings", "method": {"name": "r²SCAN+rVV10", "program": "dft", "known_error": "In our tests on 74 crystals, 83 quadrupole couplings of various elements lay typically 10% from the measured ones, and within 25% four times in five, though small ones can be far off."}, "notes": ["The gradients are for atoms at rest. Vzz is the tensor's principal value of largest size. A coupling is the size of eQVzz/h, for the isotope's tabulated quadrupole moment Q (Stone, IAEA, INDC(NDS)-0833, 2021). A site's number counts its element's sites in the structure's order.", "Our tests had no ²H. Where water or a CH₃, NH₃ or NH₄ group turns, a measured coupling is an average, and can be far smaller.", "The remaining notes are on the crystal's structure and ground state.", "In a crystal of molecules, the gap in r²SCAN+rVV10 was typically 35 to 45% narrower than by G₀W₀ in our tests."], "caution": "Some of these results are doubtful; see the notes after them.", "values": {"sites": {"Ca": {"Vzz_1e21_V_per_m2": 0.95, "asymmetry": 0.28, "isotope": "43Ca", "quadrupole_coupling_size_MHz": 0.942, "highest_NQR_line_MHz": 0.2}, "Zn1": {"Vzz_1e21_V_per_m2": -3.25, "asymmetry": 0.99, "isotope": "67Zn", "quadrupole_coupling_size_MHz": 9.59, "highest_NQR_line_MHz": 2.54}, "Zn2": {"Vzz_1e21_V_per_m2": 3.85, "asymmetry": 0.45, "isotope": "67Zn", "quadrupole_coupling_size_MHz": 11.4, "highest_NQR_line_MHz": 3.29}, "O1": {"Vzz_1e21_V_per_m2": -15.8, "asymmetry": 0.7, "isotope": "17O", "quadrupole_coupling_size_MHz": 9.75, "highest_NQR_line_MHz": 2.71}, "O2": {"Vzz_1e21_V_per_m2": -15.3, "asymmetry": 0.78, "isotope": "17O", "quadrupole_coupling_size_MHz": 9.45, "highest_NQR_line_MHz": 2.59}, "O3": {"Vzz_1e21_V_per_m2": -15.2, "asymmetry": 0.73, "isotope": "17O", "quadrupole_coupling_size_MHz": 9.43, "highest_NQR_line_MHz": 2.61}, "O4": {"Vzz_1e21_V_per_m2": -15.5, "asymmetry": 0.74, "isotope": "17O", "quadrupole_coupling_size_MHz": 9.57, "highest_NQR_line_MHz": 2.64}, "H1": {"Vzz_1e21_V_per_m2": 3.96, "asymmetry": 0.13, "isotope": "2H", "quadrupole_coupling_size_MHz": 0.273, "highest_NQR_line_MHz": 0.214}, "H2": {"Vzz_1e21_V_per_m2": 4.2, "asymmetry": 0.12, "isotope": "2H", "quadrupole_coupling_size_MHz": 0.29, "highest_NQR_line_MHz": 0.226}, "H3": {"Vzz_1e21_V_per_m2": 3.93, "asymmetry": 0.13, "isotope": "2H", "quadrupole_coupling_size_MHz": 0.272, "highest_NQR_line_MHz": 0.213}, "H4": {"Vzz_1e21_V_per_m2": 4.11, "asymmetry": 0.13, "isotope": "2H", "quadrupole_coupling_size_MHz": 0.284, "highest_NQR_line_MHz": 0.222}, "H5": {"Vzz_1e21_V_per_m2": 3.84, "asymmetry": 0.13, "isotope": "2H", "quadrupole_coupling_size_MHz": 0.265, "highest_NQR_line_MHz": 0.208}, "H6": {"Vzz_1e21_V_per_m2": 4.06, "asymmetry": 0.12, "isotope": "2H", "quadrupole_coupling_size_MHz": 0.281, "highest_NQR_line_MHz": 0.219}, "Br1": {"Vzz_1e21_V_per_m2": -16.7, "asymmetry": 0.19, "Vzz_axis": "along b", "isotope": "79Br", "quadrupole_coupling_size_MHz": 125, "highest_NQR_line_MHz": 62.8}, "Br2": {"Vzz_1e21_V_per_m2": -25.2, "asymmetry": 0.11, "Vzz_axis": "along b", "isotope": "79Br", "quadrupole_coupling_size_MHz": 188, "highest_NQR_line_MHz": 94.3}, "Br3": {"Vzz_1e21_V_per_m2": 23.4, "asymmetry": 0.31, "Vzz_axis": "towards a neighbouring Zn", "isotope": "79Br", "quadrupole_coupling_size_MHz": 175, "highest_NQR_line_MHz": 88.7}, "Br4": {"Vzz_1e21_V_per_m2": 25.0, "asymmetry": 0.15, "Vzz_axis": "towards a neighbouring Zn", "isotope": "79Br", "quadrupole_coupling_size_MHz": 186, "highest_NQR_line_MHz": 93.5}}}, "structure": {"cell": {"a": 13.158, "b": 10.424, "c": 13.333, "beta": 112.78}, "sites": [["Ca", "4i", 0.0483, 0, 0.2074], ["Zn", "4i", 0.2793, 0, 0.6569], ["Zn", "4i", 0.4594, 0, 0.1942], ["O", "4i", 0.1381, 0, 0.9136], ["O", "4i", 0.2392, 0, 0.3191], ["O", "8j", 0.0405, 0.1547, 0.3311], ["O", "8j", 0.1051, 0.1642, 0.121], ["H", "8j", 0.0285, 0.1812, 0.6647], ["H", "8j", 0.076, 0.2504, 0.1134], ["H", "8j", 0.0942, 0.1635, 0.4053], ["H", "8j", 0.182, 0.074, 0.9485], ["H", "8j", 0.1814, 0.1743, 0.129], ["H", "8j", 0.2189, 0.4248, 0.6456], ["Br", "4i", 0.3773, 0, 0.8574], ["Br", "4i", 0.4431, 0, 0.6087], ["Br", "8j", 0.1444, 0.3143, 0.8809], ["Br", "8j", 0.1778, 0.193, 0.5996]], "relaxed_in": "r²SCAN+rVV10", "starting_structure": "a calculated one from the Materials Project"}, "ground_state": {"method": "r²SCAN+rVV10", "program": "dft", "energy_above_hull_meV_per_atom": 12, "magnetic_order": "none"}, "notes_on_the_results": {"notes": ["By Löwdin's projections, Br2's p orbital along the axis of Vzz holds 1.98 electrons, and the two across it 1.82 each on average; Br3's p orbital along the axis of Vzz holds 1.77 electrons, and the two across it 1.93 each on average; Br4's p orbital along the axis of Vzz holds 1.77 electrons, and the two across it 1.93 each on average. These counts move charge from anions to cations, so they compare only between sites with like neighbours, and to about 0.03 electron. In our tests an imbalance of under 0.2 electron followed the gradient poorly.", "Where the asymmetry is near 1, Vzz's sign and axis say little.", "The remaining notes are on the crystal's structure and ground state.", "The crystal's relaxation moved far from the starting structure."]}, "run_times": {"this_property": ["r²SCAN+rVV10 single point with electric field gradients (54 atoms, 48 k-points): 14 s on 16 vCPUs (AMD EPYC).", "r²SCAN+rVV10 single point (54 atoms, 48 k-points): 53 s on 16 vCPUs (Intel Xeon).", "Together these used 18 vCPU-minutes."]}}